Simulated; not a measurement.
{"formula": "TlSr2NdCu2O7", "space_group": "Pmm2", "property": "effective masses", "method": {"name": "r²SCAN without spin–orbit coupling or phonons, as the bare bands' conductivity masses, averaged over each edge's carriers at 300 K", "program": "Our DFT code and BoltzTraP2 26.3.1", "known_error": "We have no test on magnets, whose masses depend strongly on the functional."}, "notes": ["A carrier's mass is the harmonic mean over directions.", "The distance to the next band is the least at one k-point, among the states within 0.1 eV of the edge.", "Spin–orbit coupling on its heavy atoms can change the masses markedly.", "Real 4f levels, which are left out, can lie within the gap, and then take the place of a band edge.", "The moments are held in their order, which a real crystal may have lost at 300 K. Another order, even of nearly the same energy, can halve or double a heavy mass.", "Values are capped at 50 mₑ. A heavier mass is only rough, and the interpolation's noise can make it far too light.", "The remaining notes are on the crystal's structure and ground state.", "Nd is calculated as trivalent, with its 4f electrons held in the core, so their moment and levels are left out. Its PAW file is pslibrary's, regenerated with an added f projector that was set by agreement with VASP.", "The ground state's values with spin–orbit coupling are our DFT code's without it, plus the changes that VASP finds in r²SCAN, since our DFT code can't add it with our PAW files that hold 4f electrons in the core.", "r²SCAN can choose the wrong magnetic order, or give one to a crystal that really has none."], "caution": "Some of these results are doubtful; see the notes after them.", "structure": {"cell": {"a": 3.832, "b": 12.1, "c": 3.847}, "sites": [["Tl", "1a", 0, 0, 0], ["Sr", "2h", 0.5, 0.2056, 0.4437], ["Nd", "1d", 0.5, 0.5, 0.4415], ["Cu", "2g", 0, 0.3566, 0.9411], ["O", "1c", 0.5, 0, 0.3617], ["O", "2g", 0, 0.1715, 0.9236], ["O", "2g", 0, 0.3712, 0.441], ["O", "2h", 0.5, 0.3718, 0.942]], "relaxed_in": "r²SCAN", "starting_structure": "a calculated one from the Materials Project"}, "values": {"electron_mass_mₑ": 1.0, "electron_masses_by_direction_mₑ": {"along a": 0.68, "along c": 0.72, "along b": "over 50"}, "electron_density_of_states_mass_mₑ": 2.5, "effective_density_of_conduction_states_at_300_K_per_cm3": 9.8e+19, "distance_to_the_next_conduction_band_of_its_spin_eV": 0.0, "hole_mass_mₑ": 0.58, "hole_masses_by_direction_mₑ": {"along c": 0.39, "along a": 0.39, "along b": "over 50"}, "hole_density_of_states_mass_mₑ": 3.1, "effective_density_of_valence_states_at_300_K_per_cm3": 1.4e+20, "distance_to_the_next_valence_band_of_its_spin_eV": 0.0}, "ground_state": {"method": "r²SCAN", "program": "our DFT code", "energy_above_hull_meV_per_atom": 0, "magnetic_order_without_4f_moments": "antiferromagnetic"}, "notes_on_the_results": {"notes": ["Electrons: 0.68 mₑ along a, 0.72 along c and 53 along b, with a harmonic mean of 1.04. Their density-of-states mass, with all bands and valleys, is 2.48 mₑ. Two bands of one spin meet at the edge, to within 5 meV.", "Holes: 0.39 mₑ along c, 0.39 along a and over 130 along b, with a harmonic mean of 0.58. Their density-of-states mass, with all bands and valleys, is 3.11 mₑ. Two bands of one spin meet at the edge, to within 5 meV.", "The gap of these bands, 0.44 eV, is well under HSE06's, 2.31, but HSE06 can overstate the gaps of such compounds, so either may be the nearer.", "The magnetic cell is twice as large as the crystal's primitive cell. That folds the bands, so the next band can be the same one, brought from another wavevector.", "The remaining notes are on the crystal's structure and ground state.", "Without a U, the gap in r²SCAN of a compound with moments on an open d shell can be several times too narrow."]}, "run_times": {"this_property": ["Our DFT code, r²SCAN single point with band energies, 7 runs (26 atoms, 100 k-points, spin-polarised): from 25 s (bands at 38 k-points) to 7.5 min (bands at 320 k-points) on 16 vCPUs, summing to 21 min.", "BoltzTraP2, band interpolation and Boltzmann transport (26 atoms, 8 bands, 667 irreducible k-points): 15 s on 4 vCPUs (AMD EPYC).", "Together these used 5.6 vCPU-hours."]}}